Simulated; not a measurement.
{"formula": "KIn2Sn2Cl7", "space_group": "Imm2", "property": "band gap", "method": {"name": "HSE06, without phonons or spin–orbit coupling, but for the values that name the coupling", "program": "dft", "known_error": "In our tests on 31 oxides and halides of Zn, Cd, Ga, In, Ge, Sn or Sb, HSE06's gap was nearly always narrower than the measured one, by 0.55 eV on average."}, "notes": ["HSE06's band edges were sought on its k-mesh, at points where the ground state's bands lie at or near their edges, and where its own levels pointed to a narrower gap. So a place that symmetry doesn't fix is usually taken from those bands, and is only rough.", "The change that spin–orbit coupling makes to the gap is from HSE06 made self-consistent with it.", "If this is a halide perovskite, its gap with the coupling is far too narrow: in our tests by 0.5 eV with germanium, and in static cubic cells by 1.1 to 2.1 with tin and 1.5 with lead.", "Coordinates of k are in the reciprocal axes of the conventional cell."], "values": {"band_gap_eV": 2.43, "gap_type": "indirect, but nearly direct", "valence_top_at": "zone-boundary point k = (0.5, 0, 0.5)", "conduction_bottom_at": "near k = (0.37, 0, 0.37)", "least_direct_gap_eV": 2.45, "least_direct_gap_at": "zone-boundary point k = (0.5, 0.5, 0.5)", "band_gap_with_spin_orbit_eV": 2.28, "gap_type_with_spin_orbit": "direct, or nearly so", "least_direct_gap_with_spin_orbit_eV": 2.28}, "structure": {"cell": {"a": 5.469, "b": 23.235, "c": 6.128}, "sites": [["K", "2a", 0, 0, 0], ["In", "4d", 0, 0.2908, 0.5311], ["Sn", "4d", 0, 0.3891, 0.93], ["Cl", "2b", 0, 0.5, 0.8115], ["Cl", "4d", 0, 0.1034, 0.4052], ["Cl", "4d", 0, 0.2651, 0.082], ["Cl", "4d", 0, 0.4168, 0.3312]], "relaxed_in": "r²SCAN+rVV10", "starting_structure": "a calculated one from the Alexandria database"}, "ground_state": {"method": "r²SCAN+rVV10", "program": "dft", "energy_above_hull_meV_per_atom": 114, "band_gap_eV": 2.04, "band_gap_with_spin_orbit_eV": 1.91, "magnetic_order": "none"}, "notes_on_the_results": {"notes": ["At their nearest, the two edges' k-points lie 0.19 Å⁻¹ apart."]}, "run_times": {"this_property": ["HSE06 single point with band energies, 2 runs (12 atoms): 24 s (9 k-points, bands at 3 k-points) and 29 s (25 k-points, bands at 5 k-points) on 16 vCPUs (Intel Xeon).", "HSE06+SOC single point with band energies (12 atoms, 9 k-points, bands at 3 k-points): 2.3 min on 16 vCPUs (Intel Xeon).", "Together these used 51 vCPU-minutes."]}}